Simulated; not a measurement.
{"material": "amorphous La₀.₉Si₀.₁O₁.₅₅ on GaN", "family": "amorphous insulators on GaN and silicon carbide", "design": {"channel": "GaN", "host": "La", "guest": "Si", "share": 0.1, "nitrogen": 0}, "what": "one periodic stack of amorphous La₀.₉Si₀.₁O₁.₅₅ and GaN(0001), with two interfaces", "formula": "Ga120La34H18N120O68Si4", "method": "Quenched from the melt with the learned potential PET-MAD, and partly relaxed in r²SCAN with the channel's inner planes held. The barriers use this stack's line-up, HSE06 edges for the channel, and dielectric-dependent PBE0 edges for the vibrating glass. The channel is two mirrored halves, whose backs are capped with hydrogen and face each other across a gap.", "check_against_measurements": {"summary": "Barriers for holes were compared with 18 photoemission values from three groups, mostly of simple oxides on GaN. A change of insulator within one group's values was 0.63 eV off, against 1.03 eV for predicting no change, but among the metal oxides alone it was hardly better than predicting no change. Barriers for electrons failed the same check (1.6 eV off, no better than no change), and oxynitrides, the interface's own dipole and the other properties are unchecked.", "properties": {"barrier for holes": {"bar": "missed, with an error in a change of 0.63 eV, where 0.5 was allowed and predicting no change gives 1.03", "least_change_taken_as_resolved": "0.65 eV"}}, "failed": {"barrier for electrons": "an error in a change of 1.63 eV, against a bar of 0.50 and 1.60 for predicting no change"}}, "known_limit": "Against 12 measured cases on GaN and SiC, ten of this method's conduction edges were within about 0.8 eV, as often high as low. MgO's was about 3 eV too low, and that of an oxide of Al and Ti 1.5 eV too high. So a change in the barrier for electrons between insulators was no better than predicting none.", "caveats": ["By our own rule, a cell is partly crystallised if its cations' strongest Bragg peak is over half a perfect crystal's. Glassy ones have 0.15 to 0.4 of it, and some lie between.", "The hybrid's gaps of these glasses can miss those of real films by about 2 eV either way. Silica's is 9.9 eV against a measured 8.9 (Afanas'ev and Stesmans, 2000), and MgO's barriers on GaN are 2.3 eV for holes and 0.1 for electrons, against a measured 1.2 and 2.8 (Supardan and colleagues, 2019)."], "against_photoemission": "This very pair wasn't compared. In the check's La₂O₃ on GaN, the barrier for holes is 0.97 eV below one group's measured value. This design may miss by another amount.", "quench_ps": 13.8, "partly_crystallised": false, "strongest_bragg_peak_of_the_cations": 0.289, "barriers_ev": {"electrons": 2.513, "holes": -0.23}, "r2scan_gap_at_one_k_point_ev": 1.261, "largest_force_left_ev_angstrom": 0.239, "structure_from_learned_potential": {"lattice_angstrom": [[9.567, 5.524, 0.0], [-9.567, 5.524, 0.0], [0.0, 0.0, 47.589]], "sites_fractional": [["Ga", 0.0007, 0.5085, 0.5902], ["Ga", 0.1689, 0.8368, 0.5906], ["Ga", 0.986, 0.992, 0.5915], ["Ga", 0.169, 0.3286, 0.5951], ["Ga", 0.3287, 0.662, 0.5905], ["Ga", 0.3412, 0.165, 0.5912], ["Ga", 0.5002, 0.4965, 0.5805], ["Ga", 0.6592, 0.82, 0.5894], ["Ga", 0.5064, 0.001, 0.5896], ["Ga", 0.6697, 0.3493, 0.5893], ["Ga", 0.8363, 0.6653, 0.575], ["Ga", 0.8335, 0.1755, 0.5936], ["N", 0.1681, 0.6703, 0.5761], ["N", 0.3379, 0.9995, 0.5762], ["N", 0.1639, 0.1596, 0.5794], ["N", 0.3314, 0.4955, 0.577], ["N", 0.4972, 0.8277, 0.5763], ["N", 0.4974, 0.3298, 0.5741], ["N", 0.6666, 0.6629, 0.5726], ["N", 0.8237, 0.9995, 0.578], ["N", 0.6696, 0.177, 0.5777], ["N", 0.8367, 0.4989, 0.5725], ["N", 0.0015, 0.8362, 0.5752], ["N", 0.0054, 0.3375, 0.5791], ["Ga", 0.1667, 0.6674, 0.5353], ["Ga", 0.3346, 0.0002, 0.5354], ["Ga", 0.167, 0.1667, 0.5368], ["Ga", 0.3295, 0.4991, 0.5347], ["Ga", 0.4989, 0.8328, 0.5353], ["Ga", 0.4994, 0.33, 0.5334], ["Ga", 0.6647, 0.668, 0.5315], ["Ga", 0.8323, 0.0011, 0.5361], ["Ga", 0.6676, 0.1674, 0.5359], ["Ga", 0.8338, 0.4952, 0.5323], ["Ga", 0.0059, 0.8393, 0.5335], ["Ga", 0.0007, 0.3331, 0.5367], ["N", 0.0, 0.5, 0.5216], ["N", 0.1667, 0.8333, 0.5216], ["N", 0.0, 0.0, 0.5216], ["N", 0.1667, 0.3333, 0.5216], ["N", 0.3333, 0.6667, 0.5216], ["N", 0.3333, 0.1667, 0.5216], ["N", 0.5, 0.5, 0.5216], ["N", 0.6667, 0.8333, 0.5216], ["N", 0.5, 0.0, 0.5216], ["N", 0.6667, 0.3333, 0.5216], ["N", 0.8333, 0.6667, 0.5216], ["N", 0.8333, 0.1667, 0.5216], ["Ga", 0.0, 0.5, 0.4804], ["Ga", 0.1667, 0.8333, 0.4804], ["Ga", 0.0, 0.0, 0.4804], ["Ga", 0.1667, 0.3333, 0.4804], ["Ga", 0.3333, 0.6667, 0.4804], ["Ga", 0.3333, 0.1667, 0.4804], ["Ga", 0.5, 0.5, 0.4804], ["Ga", 0.6667, 0.8333, 0.4804], ["Ga", 0.5, 0.0, 0.4804], ["Ga", 0.6667, 0.3333, 0.4804], ["Ga", 0.8333, 0.6667, 0.4804], ["Ga", 0.8333, 0.1667, 0.4804], ["N", 0.1667, 0.6667, 0.467], ["N", 0.3333, 1.0, 0.467], ["N", 0.1667, 0.1667, 0.467], ["N", 0.3333, 0.5, 0.467], ["N", 0.5, 0.8333, 0.467], ["N", 0.5, 0.3333, 0.467], ["N", 0.6667, 0.6667, 0.467], ["N", 0.8333, 1.0, 0.467], ["N", 0.6667, 0.1667, 0.467], ["N", 0.8333, 0.5, 0.467], ["N", 0.0, 0.8333, 0.467], ["N", 1.0, 0.3333, 0.467], ["Ga", 0.1667, 0.6667, 0.4259], ["Ga", 0.3333, 1.0, 0.4259], ["Ga", 0.1667, 0.1667, 0.4259], ["Ga", 0.3333, 0.5, 0.4259], ["Ga", 0.5, 0.8333, 0.4259], ["Ga", 0.5, 0.3333, 0.4259], ["Ga", 0.6667, 0.6667, 0.4259], ["Ga", 0.8333, 1.0, 0.4259], ["Ga", 0.6667, 0.1667, 0.4259], ["Ga", 0.8333, 0.5, 0.4259], ["Ga", 0.0, 0.8333, 0.4259], ["Ga", 1.0, 0.3333, 0.4259], ["N", 0.0, 0.5, 0.4124], ["N", 0.1667, 0.8333, 0.4124], ["N", 0.0, 0.0, 0.4124], ["N", 0.1667, 0.3333, 0.4124], ["N", 0.3333, 0.6667, 0.4124], ["N", 0.3333, 0.1667, 0.4124], ["N", 0.5, 0.5, 0.4124], ["N", 0.6667, 0.8333, 0.4124], ["N", 0.5, 0.0, 0.4124], ["N", 0.6667, 0.3333, 0.4124], ["N", 0.8333, 0.6667, 0.4124], ["N", 0.8333, 0.1667, 0.4124], ["Ga", 0.0, 0.5, 0.3713], ["Ga", 0.1667, 0.8333, 0.3713], ["Ga", 0.0, 0.0, 0.3713], ["Ga", 0.1667, 0.3333, 0.3713], ["Ga", 0.3333, 0.6667, 0.3713], ["Ga", 0.3333, 0.1667, 0.3713], ["Ga", 0.5, 0.5, 0.3713], ["Ga", 0.6667, 0.8333, 0.3713], ["Ga", 0.5, 0.0, 0.3713], ["Ga", 0.6667, 0.3333, 0.3713], ["Ga", 0.8333, 0.6667, 0.3713], ["Ga", 0.8333, 0.1667, 0.3713], ["N", 0.1667, 0.6667, 0.3578], ["N", 0.3333, 1.0, 0.3578], ["N", 0.1667, 0.1667, 0.3578], ["N", 0.3333, 0.5, 0.3578], ["N", 0.5, 0.8333, 0.3578], ["N", 0.5, 0.3333, 0.3578], ["N", 0.6667, 0.6667, 0.3578], ["N", 0.8333, 1.0, 0.3578], ["N", 0.6667, 0.1667, 0.3578], ["N", 0.8333, 0.5, 0.3578], ["N", 0.0, 0.8333, 0.3578], ["N", 1.0, 0.3333, 0.3578], ["H", 0.3333, 1.0, 0.3364], ["H", 0.1667, 0.1667, 0.3364], ["H", 0.3333, 0.5, 0.3364], ["H", 0.5, 0.8333, 0.3364], ["H", 0.6667, 0.6667, 0.3364], ["H", 0.6667, 0.1667, 0.3364], ["H", 0.8333, 0.5, 0.3364], ["H", 0.0, 0.8333, 0.3364], ["H", 1.0, 0.3333, 0.3364], ["Ga", 0.0064, 0.4975, 0.9977], ["Ga", 0.1662, 0.8302, 0.9985], ["Ga", 0.0012, 1.0, 0.0024], ["Ga", 0.168, 0.3304, 0.9981], ["Ga", 0.3388, 0.6671, 0.9978], ["Ga", 0.3348, 0.1656, 0.9998], ["Ga", 0.4967, 0.4956, 0.0089], ["Ga", 0.6672, 0.836, 0.0029], ["Ga", 0.5024, 0.0014, 0.0004], ["Ga", 0.673, 0.3347, 0.0034], ["Ga", 0.837, 0.6669, 0.0081], ["Ga", 0.8367, 0.1653, 0.0005], ["N", 0.1705, 0.6652, 0.0122], ["N", 0.3329, 0.9981, 0.013], ["N", 0.1702, 0.1651, 0.0133], ["N", 0.3327, 0.4998, 0.0139], ["N", 0.5005, 0.8349, 0.0138], ["N", 0.502, 0.3316, 0.0149], ["N", 0.6667, 0.6647, 0.0137], ["N", 0.835, 0.9994, 0.0155], ["N", 0.6705, 0.166, 0.0143], ["N", 0.8398, 0.5016, 0.0139], ["N", 0.0023, 0.8334, 0.0145], ["N", 0.0026, 0.3313, 0.0131], ["Ga", 0.1671, 0.6664, 0.0536], ["Ga", 0.3331, 0.9994, 0.0543], ["Ga", 0.1678, 0.1676, 0.0545], ["Ga", 0.3299, 0.5001, 0.0553], ["Ga", 0.4986, 0.8334, 0.0548], ["Ga", 0.4995, 0.3306, 0.0563], ["Ga", 0.6669, 0.6681, 0.0568], ["Ga", 0.8342, 0.0012, 0.0557], ["Ga", 0.6673, 0.165, 0.0551], ["Ga", 0.8353, 0.4985, 0.0558], ["Ga", 0.0032, 0.8358, 0.0559], ["Ga", 0.0004, 0.3331, 0.0541], ["N", 0.0, 0.5, 0.068], ["N", 0.1667, 0.8333, 0.068], ["N", 0.0, 0.0, 0.068], ["N", 0.1667, 0.3333, 0.068], ["N", 0.3333, 0.6667, 0.068], ["N", 0.3333, 0.1667, 0.068], ["N", 0.5, 0.5, 0.068], ["N", 0.6667, 0.8333, 0.068], ["N", 0.5, 0.0, 0.068], ["N", 0.6667, 0.3333, 0.068], ["N", 0.8333, 0.6667, 0.068], ["N", 0.8333, 0.1667, 0.068], ["Ga", 0.0, 0.5, 0.1091], ["Ga", 0.1667, 0.8333, 0.1091], ["Ga", 0.0, 0.0, 0.1091], ["Ga", 0.1667, 0.3333, 0.1091], ["Ga", 0.3333, 0.6667, 0.1091], ["Ga", 0.3333, 0.1667, 0.1091], ["Ga", 0.5, 0.5, 0.1091], ["Ga", 0.6667, 0.8333, 0.1091], ["Ga", 0.5, 0.0, 0.1091], ["Ga", 0.6667, 0.3333, 0.1091], ["Ga", 0.8333, 0.6667, 0.1091], ["Ga", 0.8333, 0.1667, 0.1091], ["N", 0.1667, 0.6667, 0.1226], ["N", 0.3333, 1.0, 0.1226], ["N", 0.1667, 0.1667, 0.1226], ["N", 0.3333, 0.5, 0.1226], ["N", 0.5, 0.8333, 0.1226], ["N", 0.5, 0.3333, 0.1226], ["N", 0.6667, 0.6667, 0.1226], ["N", 0.8333, 1.0, 0.1226], ["N", 0.6667, 0.1667, 0.1226], ["N", 0.8333, 0.5, 0.1226], ["N", 0.0, 0.8333, 0.1226], ["N", 1.0, 0.3333, 0.1226], ["Ga", 0.1667, 0.6667, 0.1637], ["Ga", 0.3333, 1.0, 0.1637], ["Ga", 0.1667, 0.1667, 0.1637], ["Ga", 0.3333, 0.5, 0.1637], ["Ga", 0.5, 0.8333, 0.1637], ["Ga", 0.5, 0.3333, 0.1637], ["Ga", 0.6667, 0.6667, 0.1637], ["Ga", 0.8333, 1.0, 0.1637], ["Ga", 0.6667, 0.1667, 0.1637], ["Ga", 0.8333, 0.5, 0.1637], ["Ga", 0.0, 0.8333, 0.1637], ["Ga", 1.0, 0.3333, 0.1637], ["N", 0.0, 0.5, 0.1772], ["N", 0.1667, 0.8333, 0.1772], ["N", 0.0, 0.0, 0.1772], ["N", 0.1667, 0.3333, 0.1772], ["N", 0.3333, 0.6667, 0.1772], ["N", 0.3333, 0.1667, 0.1772], ["N", 0.5, 0.5, 0.1772], ["N", 0.6667, 0.8333, 0.1772], ["N", 0.5, 0.0, 0.1772], ["N", 0.6667, 0.3333, 0.1772], ["N", 0.8333, 0.6667, 0.1772], ["N", 0.8333, 0.1667, 0.1772], ["Ga", 0.0, 0.5, 0.2183], ["Ga", 0.1667, 0.8333, 0.2183], ["Ga", 0.0, 0.0, 0.2183], ["Ga", 0.1667, 0.3333, 0.2183], ["Ga", 0.3333, 0.6667, 0.2183], ["Ga", 0.3333, 0.1667, 0.2183], ["Ga", 0.5, 0.5, 0.2183], ["Ga", 0.6667, 0.8333, 0.2183], ["Ga", 0.5, 0.0, 0.2183], ["Ga", 0.6667, 0.3333, 0.2183], ["Ga", 0.8333, 0.6667, 0.2183], ["Ga", 0.8333, 0.1667, 0.2183], ["N", 0.1667, 0.6667, 0.2318], ["N", 0.3333, 1.0, 0.2318], ["N", 0.1667, 0.1667, 0.2318], ["N", 0.3333, 0.5, 0.2318], ["N", 0.5, 0.8333, 0.2318], ["N", 0.5, 0.3333, 0.2318], ["N", 0.6667, 0.6667, 0.2318], ["N", 0.8333, 1.0, 0.2318], ["N", 0.6667, 0.1667, 0.2318], ["N", 0.8333, 0.5, 0.2318], ["N", 0.0, 0.8333, 0.2318], ["N", 1.0, 0.3333, 0.2318], ["H", 0.3333, 1.0, 0.2532], ["H", 0.1667, 0.1667, 0.2532], ["H", 0.3333, 0.5, 0.2532], ["H", 0.5, 0.8333, 0.2532], ["H", 0.6667, 0.6667, 0.2532], ["H", 0.6667, 0.1667, 0.2532], ["H", 0.8333, 0.5, 0.2532], ["H", 0.0, 0.8333, 0.2532], ["H", 1.0, 0.3333, 0.2532], ["La", 0.1955, 0.012, 0.7887], ["Si", 0.0981, 0.7634, 0.6951], ["O", 0.8802, 0.2529, 0.8025], ["O", 0.9732, 0.541, 0.6267], ["O", 0.8325, 0.1252, 0.9621], ["La", 0.7178, 0.9528, 0.6525], ["O", 0.1283, 0.1382, 0.9077], ["O", 0.4846, 0.804, 0.904], ["O", 0.3785, 0.6809, 0.9606], ["La", 0.8386, 0.6637, 0.6407], ["O", 0.1412, 0.8259, 0.9609], ["O", 0.9787, 0.1336, 0.7442], ["O", 0.0622, 0.7248, 0.7283], ["Si", 0.7936, 0.6749, 0.8876], ["La", 0.4417, 0.0518, 0.7217], ["O", 0.833, 0.1925, 0.6329], ["O", 0.8119, 0.3687, 0.684], ["O", 0.7924, 0.5335, 0.8767], ["O", 0.1136, 0.108, 0.693], ["O", 0.122, 0.7619, 0.7943], ["O", 0.9682, 0.9806, 0.9641], ["O", 0.136, 0.6505, 0.6815], ["O", 0.3988, 0.8049, 0.7382], ["La", 0.8596, 0.0341, 0.7887], ["O", 0.9589, 0.8958, 0.7731], ["O", 0.9914, 0.4783, 0.9603], ["O", 0.8478, 0.0288, 0.8412], ["O", 0.1675, 0.8596, 0.6286], ["La", 0.447, 0.5518, 0.6548], ["La", 0.5432, 0.6673, 0.9264], ["La", 0.2254, 0.2754, 0.7232], ["La", 0.1513, 0.3901, 0.8069], ["O", 0.2693, 0.9567, 0.9052], ["La", 0.0683, 0.0888, 0.8562], ["O", 0.2404, 0.9159, 0.6901], ["La", 0.3735, 0.7947, 0.7911], ["O", 0.294, 0.1283, 0.7465], ["O", 0.5343, 0.9944, 0.6278], ["La", 0.6984, 0.4735, 0.7097], ["O", 0.6316, 0.059, 0.8663], ["La", 0.3618, 0.2639, 0.908], ["O", 0.1091, 0.1598, 0.8079], ["La", 0.591, 0.4604, 0.8402], ["O", 0.5142, 0.0404, 0.9614], ["O", 0.1088, 0.5716, 0.9057], ["La", 0.0314, 0.7052, 0.8397], ["O", 0.7817, 0.9495, 0.6998], ["La", 0.2689, 0.5657, 0.8668], ["O", 0.6478, 0.6647, 0.8773], ["La", 0.6532, 0.056, 0.9126], ["La", 0.6661, 0.2337, 0.7856], ["O", 0.6395, 0.7458, 0.6253], ["O", 0.6646, 0.1035, 0.748], ["O", 0.0712, 0.3666, 0.7044], ["O", 0.6642, 0.3267, 0.965], ["La", 0.8562, 0.274, 0.8518], ["La", 0.8284, 0.1817, 0.714], ["Si", 0.5256, 0.1895, 0.9521], ["La", 0.0576, 0.9137, 0.9224], ["O", 0.3836, 0.1895, 0.9617], ["O", 0.5045, 0.2625, 0.697], ["La", 0.8551, 0.4686, 0.9241], ["La", 0.5704, 0.752, 0.7193], ["O", 0.9421, 0.9455, 0.6293], ["O", 0.3746, 0.801, 0.8425], ["O", 0.6612, 0.5908, 0.6721], ["O", 0.3769, 0.5127, 0.8324], ["O", 0.8148, 0.9658, 0.9187], ["O", 0.7956, 0.6673, 0.9223], ["La", 0.1651, 0.0612, 0.6506], ["O", 0.8493, 0.2761, 0.9045], ["O", 0.6898, 0.8449, 0.9647], ["O", 0.1896, 0.329, 0.9612], ["O", 0.6138, 0.8679, 0.801], ["O", 0.4264, 0.034, 0.7994], ["O", 0.4015, 0.2541, 0.8631], ["Si", 0.8303, 0.9818, 0.9521], ["O", 0.6738, 0.429, 0.6237], ["La", 0.0273, 0.4117, 0.656], ["O", 0.5547, 0.2143, 0.919], ["La", 0.3418, 0.8296, 0.6533], ["O", 0.644, 0.2876, 0.8327], ["O", 0.9679, 0.7711, 0.6814], ["La", 0.2724, 0.7696, 0.929], ["O", 0.1754, 0.961, 0.839], ["O", 0.5034, 0.764, 0.6738], ["O", 0.9365, 0.8138, 0.8777], ["O", 0.3827, 0.5226, 0.7083], ["La", 0.1974, 0.5838, 0.7272], ["La", 0.8888, 0.6568, 0.7715], ["O", 0.2388, 0.5447, 0.7719], ["La", 0.6176, 0.8509, 0.8482], ["O", 0.8095, 0.6155, 0.8174], ["La", 0.6069, 0.2281, 0.6539], ["O", 0.382, 0.1768, 0.629], ["O", 0.3461, 0.4722, 0.908], ["O", 0.0843, 0.3072, 0.8662], ["O", 0.7407, 0.4225, 0.756], ["O", 0.0701, 0.5151, 0.8381], ["La", 0.0856, 0.3355, 0.9217], ["O", 0.3084, 0.6334, 0.6288], ["La", 0.417, 0.0502, 0.8502], ["La", 0.9525, 0.9209, 0.7222], ["O", 0.1857, 0.3277, 0.6338], ["O", 0.7454, 0.6952, 0.7348], ["O", 0.596, 0.0584, 0.6858]]}, "structure_after_r2scan": {"lattice_angstrom": [[9.567, 5.524, 0.0], [-9.567, 5.524, 0.0], [0.0, 0.0, 47.589]], "sites_fractional": [["Ga", 0.9966, 0.5079, 0.59], ["Ga", 0.1665, 0.8361, 0.5909], ["Ga", 0.9853, 0.9949, 0.591], ["Ga", 0.1714, 0.3327, 0.5953], ["Ga", 0.3282, 0.6611, 0.5913], ["Ga", 0.3355, 0.1631, 0.5904], ["Ga", 0.5178, 0.4933, 0.5882], ["Ga", 0.6586, 0.8228, 0.589], ["Ga", 0.5024, 0.0008, 0.5896], ["Ga", 0.6612, 0.3494, 0.5868], ["Ga", 0.833, 0.6639, 0.5758], ["Ga", 0.8334, 0.1777, 0.5936], ["N", 0.1661, 0.669, 0.5763], ["N", 0.3345, 0.9978, 0.5759], ["N", 0.1611, 0.1609, 0.5788], ["N", 0.3421, 0.4975, 0.579], ["N", 0.4952, 0.8288, 0.5762], ["N", 0.4885, 0.3227, 0.5721], ["N", 0.6666, 0.666, 0.5725], ["N", 0.8226, 0.0024, 0.5774], ["N", 0.6679, 0.178, 0.5778], ["N", 0.8333, 0.4974, 0.5719], ["N", 0.9991, 0.8356, 0.5753], ["N", 0.0055, 0.3395, 0.5789], ["Ga", 0.1671, 0.6674, 0.5358], ["Ga", 0.3342, 0.0006, 0.5356], ["Ga", 0.1668, 0.1673, 0.5369], ["Ga", 0.3338, 0.4989, 0.5369], ["Ga", 0.4981, 0.8324, 0.5356], ["Ga", 0.4978, 0.3315, 0.5332], ["Ga", 0.6629, 0.6667, 0.5325], ["Ga", 0.8317, 0.0012, 0.5362], ["Ga", 0.6673, 0.1678, 0.5362], ["Ga", 0.8339, 0.496, 0.5322], ["Ga", 0.005, 0.8386, 0.534], ["Ga", 0.0014, 0.3337, 0.5371], ["N", 0.0, 0.5, 0.5216], ["N", 0.1667, 0.8333, 0.5216], ["N", 0.0, 0.0, 0.5216], ["N", 0.1667, 0.3333, 0.5216], ["N", 0.3333, 0.6667, 0.5216], ["N", 0.3333, 0.1667, 0.5216], ["N", 0.5, 0.5, 0.5216], ["N", 0.6667, 0.8333, 0.5216], ["N", 0.5, 0.0, 0.5216], ["N", 0.6667, 0.3333, 0.5216], ["N", 0.8333, 0.6667, 0.5216], ["N", 0.8333, 0.1667, 0.5216], ["Ga", 0.0, 0.5, 0.4804], ["Ga", 0.1667, 0.8333, 0.4804], ["Ga", 0.0, 0.0, 0.4804], ["Ga", 0.1667, 0.3333, 0.4804], ["Ga", 0.3333, 0.6667, 0.4804], ["Ga", 0.3333, 0.1667, 0.4804], ["Ga", 0.5, 0.5, 0.4804], ["Ga", 0.6667, 0.8333, 0.4804], ["Ga", 0.5, 0.0, 0.4804], ["Ga", 0.6667, 0.3333, 0.4804], ["Ga", 0.8333, 0.6667, 0.4804], ["Ga", 0.8333, 0.1667, 0.4804], ["N", 0.1667, 0.6667, 0.467], ["N", 0.3333, 1.0, 0.467], ["N", 0.1667, 0.1667, 0.467], ["N", 0.3333, 0.5, 0.467], ["N", 0.5, 0.8333, 0.467], ["N", 0.5, 0.3333, 0.467], ["N", 0.6667, 0.6667, 0.467], ["N", 0.8333, 1.0, 0.467], ["N", 0.6667, 0.1667, 0.467], ["N", 0.8333, 0.5, 0.467], ["N", 0.0, 0.8333, 0.467], ["N", 1.0, 0.3333, 0.467], ["Ga", 0.1667, 0.6667, 0.4259], ["Ga", 0.3333, 1.0, 0.4259], ["Ga", 0.1667, 0.1667, 0.4259], ["Ga", 0.3333, 0.5, 0.4259], ["Ga", 0.5, 0.8333, 0.4259], ["Ga", 0.5, 0.3333, 0.4259], ["Ga", 0.6667, 0.6667, 0.4259], ["Ga", 0.8333, 1.0, 0.4259], ["Ga", 0.6667, 0.1667, 0.4259], ["Ga", 0.8333, 0.5, 0.4259], ["Ga", 0.0, 0.8333, 0.4259], ["Ga", 1.0, 0.3333, 0.4259], ["N", 0.0, 0.5, 0.4124], ["N", 0.1667, 0.8333, 0.4124], ["N", 0.0, 0.0, 0.4124], ["N", 0.1667, 0.3333, 0.4124], ["N", 0.3333, 0.6667, 0.4124], ["N", 0.3333, 0.1667, 0.4124], ["N", 0.5, 0.5, 0.4124], ["N", 0.6667, 0.8333, 0.4124], ["N", 0.5, 0.0, 0.4124], ["N", 0.6667, 0.3333, 0.4124], ["N", 0.8333, 0.6667, 0.4124], ["N", 0.8333, 0.1667, 0.4124], ["Ga", 0.0, 0.5, 0.3713], ["Ga", 0.1667, 0.8333, 0.3713], ["Ga", 0.0, 0.0, 0.3713], ["Ga", 0.1667, 0.3333, 0.3713], ["Ga", 0.3333, 0.6667, 0.3713], ["Ga", 0.3333, 0.1667, 0.3713], ["Ga", 0.5, 0.5, 0.3713], ["Ga", 0.6667, 0.8333, 0.3713], ["Ga", 0.5, 0.0, 0.3713], ["Ga", 0.6667, 0.3333, 0.3713], ["Ga", 0.8333, 0.6667, 0.3713], ["Ga", 0.8333, 0.1667, 0.3713], ["N", 0.1667, 0.6667, 0.3578], ["N", 0.3333, 1.0, 0.3578], ["N", 0.1667, 0.1667, 0.3578], ["N", 0.3333, 0.5, 0.3578], ["N", 0.5, 0.8333, 0.3578], ["N", 0.5, 0.3333, 0.3578], ["N", 0.6667, 0.6667, 0.3578], ["N", 0.8333, 1.0, 0.3578], ["N", 0.6667, 0.1667, 0.3578], ["N", 0.8333, 0.5, 0.3578], ["N", 0.0, 0.8333, 0.3578], ["N", 1.0, 0.3333, 0.3578], ["H", 0.3333, 1.0, 0.3364], ["H", 0.1667, 0.1667, 0.3364], ["H", 0.3333, 0.5, 0.3364], ["H", 0.5, 0.8333, 0.3364], ["H", 0.6667, 0.6667, 0.3364], ["H", 0.6667, 0.1667, 0.3364], ["H", 0.8333, 0.5, 0.3364], ["H", 0.0, 0.8333, 0.3364], ["H", 1.0, 0.3333, 0.3364], ["Ga", 0.0061, 0.4981, 0.9968], ["Ga", 0.1647, 0.8313, 0.9976], ["Ga", 0.9994, 0.0013, 0.0015], ["Ga", 0.1677, 0.3319, 0.997], ["Ga", 0.3378, 0.6698, 0.997], ["Ga", 0.333, 0.1666, 0.9995], ["Ga", 0.4956, 0.4961, 0.0076], ["Ga", 0.666, 0.8374, 0.0027], ["Ga", 0.5024, 0.0046, 0.9994], ["Ga", 0.6726, 0.3369, 0.0027], ["Ga", 0.8372, 0.6687, 0.007], ["Ga", 0.8361, 0.1673, 0.9999], ["N", 0.1692, 0.6666, 0.012], ["N", 0.3325, 0.9992, 0.0127], ["N", 0.1687, 0.1658, 0.0132], ["N", 0.3326, 0.502, 0.0136], ["N", 0.5001, 0.838, 0.0136], ["N", 0.5011, 0.3327, 0.0149], ["N", 0.6662, 0.6657, 0.0136], ["N", 0.8342, 0.001, 0.0154], ["N", 0.6704, 0.1685, 0.014], ["N", 0.8395, 0.5033, 0.0138], ["N", 0.0016, 0.8355, 0.0143], ["N", 0.0025, 0.3321, 0.013], ["Ga", 0.1669, 0.6665, 0.053], ["Ga", 0.333, 0.9993, 0.0537], ["Ga", 0.1674, 0.1676, 0.0541], ["Ga", 0.3298, 0.5003, 0.0547], ["Ga", 0.4983, 0.8339, 0.0543], ["Ga", 0.4994, 0.331, 0.0558], ["Ga", 0.6668, 0.6679, 0.0562], ["Ga", 0.8342, 0.0015, 0.0553], ["Ga", 0.6673, 0.1652, 0.0546], ["Ga", 0.8355, 0.499, 0.0552], ["Ga", 0.0031, 0.836, 0.0553], ["Ga", 0.0004, 0.3331, 0.0536], ["N", 0.0, 0.5, 0.068], ["N", 0.1667, 0.8333, 0.068], ["N", 0.0, 0.0, 0.068], ["N", 0.1667, 0.3333, 0.068], ["N", 0.3333, 0.6667, 0.068], ["N", 0.3333, 0.1667, 0.068], ["N", 0.5, 0.5, 0.068], ["N", 0.6667, 0.8333, 0.068], ["N", 0.5, 0.0, 0.068], ["N", 0.6667, 0.3333, 0.068], ["N", 0.8333, 0.6667, 0.068], ["N", 0.8333, 0.1667, 0.068], ["Ga", 0.0, 0.5, 0.1091], ["Ga", 0.1667, 0.8333, 0.1091], ["Ga", 0.0, 0.0, 0.1091], ["Ga", 0.1667, 0.3333, 0.1091], ["Ga", 0.3333, 0.6667, 0.1091], ["Ga", 0.3333, 0.1667, 0.1091], ["Ga", 0.5, 0.5, 0.1091], ["Ga", 0.6667, 0.8333, 0.1091], ["Ga", 0.5, 0.0, 0.1091], ["Ga", 0.6667, 0.3333, 0.1091], ["Ga", 0.8333, 0.6667, 0.1091], ["Ga", 0.8333, 0.1667, 0.1091], ["N", 0.1667, 0.6667, 0.1226], ["N", 0.3333, 1.0, 0.1226], ["N", 0.1667, 0.1667, 0.1226], ["N", 0.3333, 0.5, 0.1226], ["N", 0.5, 0.8333, 0.1226], ["N", 0.5, 0.3333, 0.1226], ["N", 0.6667, 0.6667, 0.1226], ["N", 0.8333, 1.0, 0.1226], ["N", 0.6667, 0.1667, 0.1226], ["N", 0.8333, 0.5, 0.1226], ["N", 0.0, 0.8333, 0.1226], ["N", 1.0, 0.3333, 0.1226], ["Ga", 0.1667, 0.6667, 0.1637], ["Ga", 0.3333, 1.0, 0.1637], ["Ga", 0.1667, 0.1667, 0.1637], ["Ga", 0.3333, 0.5, 0.1637], ["Ga", 0.5, 0.8333, 0.1637], ["Ga", 0.5, 0.3333, 0.1637], ["Ga", 0.6667, 0.6667, 0.1637], ["Ga", 0.8333, 1.0, 0.1637], ["Ga", 0.6667, 0.1667, 0.1637], ["Ga", 0.8333, 0.5, 0.1637], ["Ga", 0.0, 0.8333, 0.1637], ["Ga", 1.0, 0.3333, 0.1637], ["N", 0.0, 0.5, 0.1772], ["N", 0.1667, 0.8333, 0.1772], ["N", 0.0, 0.0, 0.1772], ["N", 0.1667, 0.3333, 0.1772], ["N", 0.3333, 0.6667, 0.1772], ["N", 0.3333, 0.1667, 0.1772], ["N", 0.5, 0.5, 0.1772], ["N", 0.6667, 0.8333, 0.1772], ["N", 0.5, 0.0, 0.1772], ["N", 0.6667, 0.3333, 0.1772], ["N", 0.8333, 0.6667, 0.1772], ["N", 0.8333, 0.1667, 0.1772], ["Ga", 0.0, 0.5, 0.2183], ["Ga", 0.1667, 0.8333, 0.2183], ["Ga", 0.0, 0.0, 0.2183], ["Ga", 0.1667, 0.3333, 0.2183], ["Ga", 0.3333, 0.6667, 0.2183], ["Ga", 0.3333, 0.1667, 0.2183], ["Ga", 0.5, 0.5, 0.2183], ["Ga", 0.6667, 0.8333, 0.2183], ["Ga", 0.5, 0.0, 0.2183], ["Ga", 0.6667, 0.3333, 0.2183], ["Ga", 0.8333, 0.6667, 0.2183], ["Ga", 0.8333, 0.1667, 0.2183], ["N", 0.1667, 0.6667, 0.2318], ["N", 0.3333, 1.0, 0.2318], ["N", 0.1667, 0.1667, 0.2318], ["N", 0.3333, 0.5, 0.2318], ["N", 0.5, 0.8333, 0.2318], ["N", 0.5, 0.3333, 0.2318], ["N", 0.6667, 0.6667, 0.2318], ["N", 0.8333, 1.0, 0.2318], ["N", 0.6667, 0.1667, 0.2318], ["N", 0.8333, 0.5, 0.2318], ["N", 0.0, 0.8333, 0.2318], ["N", 1.0, 0.3333, 0.2318], ["H", 0.3333, 1.0, 0.2532], ["H", 0.1667, 0.1667, 0.2532], ["H", 0.3333, 0.5, 0.2532], ["H", 0.5, 0.8333, 0.2532], ["H", 0.6667, 0.6667, 0.2532], ["H", 0.6667, 0.1667, 0.2532], ["H", 0.8333, 0.5, 0.2532], ["H", 0.0, 0.8333, 0.2532], ["H", 1.0, 0.3333, 0.2532], ["La", 0.1826, 0.0222, 0.7865], ["Si", 0.0845, 0.7947, 0.6942], ["O", 0.8709, 0.2728, 0.8018], ["O", 0.9479, 0.5351, 0.6254], ["O", 0.8265, 0.1257, 0.9618], ["La", 0.7042, 0.9603, 0.6532], ["O", 0.1169, 0.1431, 0.9073], ["O", 0.481, 0.8133, 0.9027], ["O", 0.3738, 0.6877, 0.96], ["La", 0.8436, 0.6911, 0.6399], ["O", 0.1337, 0.8256, 0.9604], ["O", 0.9526, 0.1533, 0.7441], ["O", 0.0407, 0.7669, 0.7272], ["Si", 0.7895, 0.6828, 0.8868], ["La", 0.4199, 0.0679, 0.7218], ["O", 0.8286, 0.1971, 0.6324], ["O", 0.7924, 0.3729, 0.682], ["O", 0.7897, 0.5423, 0.8759], ["O", 0.0975, 0.1371, 0.6932], ["O", 0.1026, 0.7591, 0.7899], ["O", 0.9623, 0.982, 0.9636], ["O", 0.1091, 0.6691, 0.6828], ["O", 0.358, 0.7991, 0.7385], ["La", 0.8513, 0.0529, 0.7885], ["O", 0.9454, 0.9154, 0.7719], ["O", 0.9868, 0.4737, 0.9598], ["O", 0.8448, 0.0504, 0.8413], ["O", 0.1603, 0.8623, 0.6283], ["La", 0.4413, 0.5546, 0.6546], ["La", 0.5405, 0.6766, 0.925], ["La", 0.2129, 0.3117, 0.7256], ["La", 0.1498, 0.4024, 0.8038], ["O", 0.2622, 0.9653, 0.9054], ["La", 0.0703, 0.1035, 0.8551], ["O", 0.2329, 0.9395, 0.6886], ["La", 0.3792, 0.8243, 0.7905], ["O", 0.2882, 0.157, 0.7469], ["O", 0.524, 0.9961, 0.6276], ["La", 0.6526, 0.48, 0.7094], ["O", 0.6266, 0.0743, 0.8662], ["La", 0.351, 0.2694, 0.9087], ["O", 0.1033, 0.1739, 0.8069], ["La", 0.5739, 0.4704, 0.8406], ["O", 0.5141, 0.0499, 0.9609], ["O", 0.0982, 0.5835, 0.9053], ["La", 0.0206, 0.7111, 0.8363], ["O", 0.7541, 0.9615, 0.7009], ["La", 0.2651, 0.5766, 0.8651], ["O", 0.6442, 0.6749, 0.8764], ["La", 0.6502, 0.0667, 0.9118], ["La", 0.6622, 0.2606, 0.7848], ["O", 0.6393, 0.7576, 0.6252], ["O", 0.6334, 0.115, 0.7478], ["O", 0.0615, 0.4016, 0.7052], ["O", 0.6604, 0.3364, 0.9646], ["La", 0.8544, 0.2842, 0.8511], ["La", 0.8039, 0.1983, 0.7148], ["Si", 0.523, 0.1982, 0.9516], ["La", 0.0502, 0.9193, 0.9211], ["O", 0.38, 0.1943, 0.9617], ["O", 0.4814, 0.263, 0.6929], ["La", 0.8539, 0.4797, 0.9228], ["La", 0.5402, 0.7538, 0.72], ["O", 0.9424, 0.9562, 0.6285], ["O", 0.3747, 0.8181, 0.8409], ["O", 0.6666, 0.5959, 0.6689], ["O", 0.3738, 0.5255, 0.8302], ["O", 0.8038, 0.9653, 0.9185], ["O", 0.7895, 0.6745, 0.9215], ["La", 0.1596, 0.0817, 0.6526], ["O", 0.8463, 0.2858, 0.9046], ["O", 0.6852, 0.8441, 0.9647], ["O", 0.1913, 0.3296, 0.9605], ["O", 0.6088, 0.8839, 0.8005], ["O", 0.4161, 0.0463, 0.7972], ["O", 0.3749, 0.257, 0.8633], ["Si", 0.8233, 0.9822, 0.9517], ["O", 0.6357, 0.4644, 0.6153], ["La", 0.0142, 0.4226, 0.6572], ["O", 0.5495, 0.2245, 0.9185], ["La", 0.3321, 0.8373, 0.655], ["O", 0.6176, 0.2918, 0.8317], ["O", 0.9679, 0.8196, 0.6788], ["La", 0.2698, 0.7788, 0.9274], ["O", 0.1657, 0.966, 0.8365], ["O", 0.4903, 0.7655, 0.6737], ["O", 0.9312, 0.8223, 0.8767], ["O", 0.4143, 0.515, 0.7042], ["La", 0.1357, 0.5999, 0.7325], ["La", 0.8597, 0.6744, 0.7697], ["O", 0.224, 0.4943, 0.7614], ["La", 0.6152, 0.8663, 0.848], ["O", 0.7875, 0.6151, 0.8159], ["La", 0.5937, 0.234, 0.6537], ["O", 0.3746, 0.1823, 0.628], ["O", 0.3442, 0.4829, 0.9071], ["O", 0.0803, 0.3228, 0.8671], ["O", 0.7513, 0.4415, 0.7518], ["O", 0.0759, 0.5322, 0.8355], ["La", 0.0802, 0.3441, 0.9209], ["O", 0.2952, 0.638, 0.6294], ["La", 0.4111, 0.0654, 0.8485], ["La", 0.9353, 0.9471, 0.7212], ["O", 0.1798, 0.3301, 0.6338], ["O", 0.7166, 0.7032, 0.7343], ["O", 0.5681, 0.0619, 0.6844]]}, "definitions": "The barrier for holes is the channel's valence edge less the insulator's, and that for electrons is the insulator's conduction edge less the channel's. By our own rule, the glass's valence edge passes over one filled level for every 20 anions, which in oxides usually puts it 0.2 to 0.7 eV under the highest, and with nitrogen can put it further. Its conduction edge passes over up to as many empty levels that are spread over fewer than ten atoms.", "run_times": ["r²SCAN and HSE06 on the channel's crystal (4 atoms): 11 s on 16 vCPUs (Intel Xeon).", "melt, quench and vibrations of the glass with PET-MAD, 6 runs (97 atoms): 786 to 857 s each on 4 vCPUs (Intel Xeon).", "r²SCAN relaxation of the glass in the DFT code, 6 runs (97 atoms): 129 to 767 s each on 16 vCPUs (AMD EPYC, Intel Xeon).", "levels of the glass in the DFT code, once with HSE06 and twice with dielectric-dependent PBE0, 6 runs (97 atoms): 252 to 488 s each on 16 vCPUs (AMD EPYC, Intel Xeon).", "melt and quench of the insulator on the channel with PET-MAD, 10 runs (274 atoms): 619 to 1,466 s each on 16 vCPUs (AMD EPYC, Intel Xeon).", "r²SCAN relaxation of the stack in the DFT code, 10 runs (364 atoms): 584 to 950 s each on 16 vCPUs (AMD EPYC, Intel Xeon)."]}